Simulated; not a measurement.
{"formula": "YCuSnSe2S", "space_group": "Cmcm", "property": "phonon spectrum", "method": {"name": "harmonic phonons by finite displacements in r²SCAN", "program": "Our DFT code for the forces and phonopy 4.13 for the interpolation, with our own scripts for the force constants and sums", "known_error": "In our tests of r²SCAN, 11 of 136 crystals with a measured structure had an imaginary mode, and in 7 crystals whose lowest mode was at 20i to 73i cm⁻¹, VASP's lay within 9 cm⁻¹ of it."}, "notes": ["The force constants are from frozen waves at 6 distinct wavevectors, on a superlattice that is at least 7 Å across.", "The LO–TO splitting is from Born charges and ε∞ found by perturbation theory in our DFT code with r²SCAN.", "The optical frequencies at Γ are without the shift of the longitudinal modes.", "The zone's boundary is listed only where a wave doubles the cell.", "The dispersion's lines are in the reciprocal axes of the conventional cell, and run from Γ up to the wave that doubles the primitive cell. A point with * is interpolated, which is least sure for the lowest branches, and can make a real mode imaginary. At ζ = 0 the longitudinal modes have their shift for that direction. On a superlattice under 10 Å across, a low mode with * can be off by half or more, as one was in our test of HfVGe.", "A negative frequency is an imaginary one.", "Wavevectors q are in the reciprocal axes of the conventional cell. After ≡ comes the shortest equivalent one.", "The values leave out spin–orbit coupling.", "The remaining notes are on the crystal's structure and ground state.", "r²SCAN puts Cu's and Ag's filled d levels too high, so such a compound's gap is typically 0.6 to 1.1 eV too narrow, and can close."], "caution": "Some of these results are doubtful; see the notes after them.", "values": {"has_imaginary_modes": true, "most_imaginary_frequency_cm-1": -62, "most_imaginary_at": "Γ", "highest_frequency_cm-1": 288, "optical_frequencies_at_gamma_cm-1": [-62, -55, 10, 53, 54, 65, 66, 72, 77, 83, 85, 96, 102, 111, 121, 129, 139, 146, 148, 152, 152, 154, 178, 178, 187, 188, 197, 206, 208, 223, 223, 251, 282], "highest_longitudinal_frequency_at_gamma_cm-1": 287, "frequencies_at_zone_boundary_cm-1": {"q = (0, 0, 1/2)": [-57, -57, 17, 17, 40, 40, 54, 54, 69, 69, 82, 82, 87, 87, 99, 99, 125, 125, 130, 130, 144, 144, 152, 152, 173, 173, 181, 181, 195, 195, 207, 207, 222, 222, 287, 287], "q = (1, 0, 0) ≡ (0, 1, 0)": [-55, -51, -21, 36, 45, 48, 52, 64, 73, 75, 76, 79, 81, 92, 100, 100, 113, 121, 124, 130, 147, 149, 152, 154, 164, 168, 178, 188, 198, 199, 202, 206, 227, 250, 251, 280], "q = (1, 0, 1/2) ≡ (0, 1, 1/2)": [-53, -53, 27, 27, 60, 60, 61, 61, 74, 74, 79, 79, 79, 79, 95, 95, 123, 123, 131, 131, 149, 149, 153, 153, 161, 161, 175, 175, 199, 199, 204, 204, 235, 235, 276, 276], "q = (1/2, 1/2, 0)": [-33, -31, 21, 28, 66, 70, 74, 78, 81, 81, 84, 84, 95, 101, 105, 111, 119, 127, 132, 145, 150, 155, 156, 160, 164, 171, 171, 173, 196, 198, 218, 218, 242, 246, 248, 276], "q = (1/2, 1/2, 1/2)": [-27, -27, 22, 22, 70, 70, 75, 75, 79, 79, 85, 85, 101, 101, 114, 114, 130, 130, 131, 131, 149, 149, 158, 158, 164, 164, 173, 173, 197, 197, 217, 217, 244, 244, 266, 266]}, "dispersion_cm-1": {"(ζ, 0, 0)": {"ζ = 0": [-55, 0, 0, 0, 10, 53, 54, 57, 65, 66, 72, 77, 83, 85, 96, 102, 111, 121, 129, 139, 146, 148, 152, 154, 178, 178, 187, 188, 188, 197, 206, 223, 223, 240, 251, 282], "ζ = 1/2*": [-34, -30, 24, 27, 70, 74, 75, 77, 78, 79, 83, 84, 95, 102, 104, 112, 119, 126, 132, 145, 150, 154, 156, 160, 166, 169, 171, 174, 195, 198, 218, 218, 242, 247, 248, 276], "ζ = 1": [-55, -51, -21, 36, 45, 48, 52, 64, 73, 75, 76, 79, 81, 92, 100, 100, 113, 121, 124, 130, 147, 149, 152, 154, 164, 168, 178, 188, 198, 199, 202, 206, 227, 250, 251, 280]}, "(0, ζ, 0)": {"ζ = 0": [-62, -55, 0, 0, 0, 10, 53, 54, 66, 72, 77, 83, 85, 95, 96, 111, 121, 124, 129, 139, 146, 148, 152, 152, 154, 178, 178, 187, 188, 206, 208, 215, 223, 250, 251, 282], "ζ = 1/2*": [-56, -54, 9, 27, 33, 43, 44, 53, 69, 74, 76, 82, 83, 89, 96, 112, 118, 121, 127, 135, 147, 148, 152, 153, 159, 172, 176, 190, 195, 204, 204, 207, 227, 250, 251, 281], "ζ = 1": [-55, -51, -21, 36, 45, 48, 52, 64, 73, 75, 76, 79, 81, 92, 100, 100, 113, 121, 124, 130, 147, 149, 152, 154, 164, 168, 178, 188, 198, 199, 202, 206, 227, 250, 251, 280]}, "(0, 0, ζ)": {"ζ = 0": [-62, -55, 0, 0, 0, 52, 53, 54, 65, 66, 77, 83, 85, 91, 96, 102, 116, 121, 129, 139, 148, 152, 152, 154, 166, 178, 178, 187, 192, 197, 206, 208, 223, 223, 282, 287], "ζ = 1/4*": [-60, -55, 6, 20, 26, 44, 54, 57, 66, 67, 80, 81, 83, 94, 95, 102, 119, 122, 128, 140, 143, 150, 152, 152, 169, 177, 179, 184, 193, 197, 207, 208, 222, 222, 284, 288], "ζ = 1/2": [-57, -57, 17, 17, 40, 40, 54, 54, 69, 69, 82, 82, 87, 87, 99, 99, 125, 125, 130, 130, 144, 144, 152, 152, 173, 173, 181, 181, 195, 195, 207, 207, 222, 222, 287, 287]}}, "density_of_states": {"bin_width_cm-1": 20, "percent_of_modes": [1, 5, 5, 11, 14, 6, 9, 11, 9, 7, 5, 4, 3, 3, 1], "percent_imaginary": 5.4}, "mean_frequency_cm-1": null, "zero_point_energy_meV_per_atom": null, "vibrational_entropy_J_per_K_mol_atoms": null, "isochoric_heat_capacity_J_per_K_mol_atoms": null}, "structure": {"cell": {"a": 3.982, "b": 13.291, "c": 10.252}, "sites": [["Y", "4a", 0, 0, 0], ["Cu", "4c", 0, 0.4762, 0.25], ["Sn", "4c", 0, 0.7471, 0.25], ["Se", "8f", 0, 0.3556, 0.0689], ["S", "4c", 0, 0.0743, 0.25]], "relaxed_in": "r²SCAN", "starting_structure": "a calculated one from the Open Quantum Materials Database"}, "ground_state": {"method": "r²SCAN", "program": "our DFT code", "energy_above_hull_meV_per_atom": 67, "magnetic_order": "none"}, "notes_on_the_results": {"notes": ["There are imaginary modes at 6 of the 6 wavevectors that were calculated. The lowest calculated mode is 62i cm⁻¹ at Γ. It has 73% of its kinetic energy on Sn and 15% on Se, and moves the atoms mostly along a. Sn moves furthest. So the crystal would distort at 0 K, unless zero-point motion prevents it. Heat can make such a structure stable, which harmonic phonons can't show.", "The sums over the modes don't count as values, since they need every mode to be real. With every imaginary mode, which is 5.4% of all, taken as a real one of the same size, the sums over the zone give a mean frequency of 131 cm⁻¹, a zero-point energy of 24.3 meV per atom, and at 298 K an entropy of 41.5 and a heat capacity of 23.9 J/(K·mol of atoms)."]}, "run_times": {"this_property": ["Our DFT code, r²SCAN single point (12 atoms, 96 k-points): 15 s on 4 vCPUs (AMD EPYC).", "Our DFT code, r²SCAN single point, 54 runs: from 8 s (12 atoms, 96 k-points) to 37 s (24 atoms, 48 k-points) on 16 vCPUs, summing to 18 min.", "Our DFT code, r²SCAN DFPT permittivity and Born charges with their ground state (12 atoms, 81 k-points, 192-point k-mesh for the density and further k-points of its own for the field's response): 63 s on 16 vCPUs (AMD EPYC).", "phonopy, phonon spectrum and thermal properties from given force constants (12 atoms): 3 s on 4 vCPUs (AMD EPYC).", "phonopy, phonon density of states from given force constants (12 atoms): 2 s on 4 vCPUs (AMD EPYC).", "phonopy, phonon dispersion from given force constants (12 atoms): 2 s on 4 vCPUs (AMD EPYC).", "Together these used 5.2 vCPU-hours."]}}